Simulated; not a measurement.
{"formula": "Sc3Mg12Zr", "space_group": "P4/mmm", "property": "electric field gradients and quadrupole couplings", "method": {"name": "r²SCAN", "program": "dft", "known_error": "In our tests on 74 crystals, 83 quadrupole couplings of various elements lay typically 10% from the measured ones, and within 25% four times in five, though small ones can be far off."}, "notes": ["The gradients are for atoms at rest. Vzz is the tensor's principal value of largest size. A coupling is the size of eQVzz/h, for the isotope's tabulated quadrupole moment Q (Stone, IAEA, INDC(NDS)-0833, 2021). A site's number counts its element's sites in the structure's order."], "caution": "Some of these results are doubtful; see the notes after them.", "structure": {"cell": {"a": 4.816, "c": 15.579}, "sites": [["Sc", "1a", 0, 0, 0], ["Sc", "2g", 0, 0, 0.2536], ["Mg", "1c", 0.5, 0.5, 0], ["Mg", "1d", 0.5, 0.5, 0.5], ["Mg", "2h", 0.5, 0.5, 0.2499], ["Mg", "4i", 0, 0.5, 0.126], ["Mg", "4i", 0, 0.5, 0.3772], ["Zr", "1b", 0, 0, 0.5]], "relaxed_in": "r²SCAN", "starting_structure": "a calculated one from the Alexandria database"}, "values": {"sites": {"Sc1": {"Vzz_1e21_V_per_m2": -2.1, "asymmetry": 0.0, "Vzz_axis": "along c", "isotope": "45Sc", "quadrupole_coupling_size_MHz": 11.2, "highest_NQR_line_MHz": 2.39}, "Sc2": {"Vzz_1e21_V_per_m2": -2.54, "asymmetry": 0.0, "Vzz_axis": "along c", "isotope": "45Sc", "quadrupole_coupling_size_MHz": 13.5, "highest_NQR_line_MHz": 2.89}, "Mg1": {"Vzz_1e21_V_per_m2": 1.35, "asymmetry": 0.0, "isotope": "25Mg", "quadrupole_coupling_size_MHz": 6.52, "highest_NQR_line_MHz": 1.96}, "Mg2": {"Vzz_1e21_V_per_m2": 1.9, "asymmetry": 0.0, "isotope": "25Mg", "quadrupole_coupling_size_MHz": 9.14, "highest_NQR_line_MHz": 2.74}, "Mg3": {"Vzz_1e21_V_per_m2": 1.48, "asymmetry": 0.0, "isotope": "25Mg", "quadrupole_coupling_size_MHz": 7.1, "highest_NQR_line_MHz": 2.13}, "Mg4": {"Vzz_1e21_V_per_m2": -0.54, "asymmetry": 0.49, "isotope": "25Mg", "quadrupole_coupling_size_MHz": 2.61, "highest_NQR_line_MHz": 0.752}, "Mg5": {"Vzz_1e21_V_per_m2": -1.12, "asymmetry": 0.47, "isotope": "25Mg", "quadrupole_coupling_size_MHz": 5.39, "highest_NQR_line_MHz": 1.55}, "Zr": {"Vzz_1e21_V_per_m2": -7.72, "asymmetry": 0.0, "isotope": "91Zr", "quadrupole_coupling_size_MHz": 32.8, "highest_NQR_line_MHz": 9.85}}}, "ground_state": {"method": "r²SCAN", "program": "dft", "energy_above_hull_meV_per_atom": 16, "magnetic_order": "none"}, "notes_on_the_results": {"notes": ["At Mg1, Mg2, Mg3, Mg4, Mg5 and Zr, a coarser mesh of k-points may change the gradient by up to a quarter, or by 0.04 × 10²¹ V/m² where it is small.", "The remaining notes are on the crystal's structure and ground state.", "The crystal's relaxation moved far from the starting structure."]}, "run_times": {"this_property": ["r²SCAN single point with electric field gradients (16 atoms, 512 k-points): 12 s on 16 vCPUs (AMD EPYC).", "r²SCAN single point with electric field gradients (16 atoms, 256 k-points): 21 s on 4 vCPUs (AMD EPYC).", "Together these used 4.6 vCPU-minutes."]}}